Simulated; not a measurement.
{"formula": "Fe3PdAl4", "space_group": "P2/m", "property": "magnetic ground state among collinear orders", "method": {"name": "r²SCAN", "program": "dft", "known_error": "On metals of V to Ni other than oxides and halides in our tests, it told rightly whether a magnet has a net moment or is an antiferromagnet in 82 of 96, made strong magnets' net moments 14% too large on average, and gave moments to 13 of 22 that have no magnetic order. Its competing phases and elements may have used any of our builds. Put on one zero, their energies agreed within 0.13 meV per atom in nine of ten, but about one magnetic run in fifty ended in another state."}, "notes": ["The moments are spins alone, and a site's is that within a sphere whose radius is about 0.4 of its atom's shortest bond.", "A label such as Fe1 counts that element's sites, in the structure's order.", "r²SCAN puts the magnetic metals Cr, Fe and Co too low in energy beside many of their compounds, so one that has been made can seem unstable, most of all where that element is among its competing phases.", "Plain r²SCAN's moments in the antiferromagnetic metals that we tested were about right where the measured ones are large, but 1 to 2 μB too high where those are about 2 μB or less. Plain r²SCAN also gives moments, small or large, to many metals that have no magnetic order."], "caution": "Some of these results are doubtful; see the notes after them.", "structure": {"cell": {"a": 4.15, "b": 3.039, "c": 8.285, "beta": 94.22}, "sites": [["Fe", "1a", 0, 0, 0], ["Fe", "2m", 0.4626, 0, 0.2405], ["Pd", "1c", 0, 0, 0.5], ["Al", "1e", 0.5, 0.5, 0], ["Al", "1h", 0.5, 0.5, 0.5], ["Al", "2n", 0.0295, 0.5, 0.7547]], "relaxed_in": "r²SCAN", "starting_structure": "a calculated one from the Alexandria database"}, "values": {"magnetic_order": "antiferromagnetic", "kind_of_order_is_decided_in_this_method": true, "net_moment_μB_per_formula_unit": 0.0, "site_moments_μB": {"Fe1": [2.28, -2.28], "Fe2": [2.28, -2.28], "Pd": [0.03, -0.03]}, "list_of_orders": [{"order": "the ground state's order (spins opposed in half of the Fe1–Fe2 pairs at 2.88 Å, all of the Fe1–Fe1 pairs at 3.04 Å and all of the Fe2–Fe2 pairs at 4.30 Å)", "energy_meV_per_magnetic_atom": -89}, {"order": "spins opposed in none of the Fe1–Fe2 pairs at 2.88 Å, all of the Fe1–Fe1 pairs at 3.04 Å and all of the Fe2–Fe2 pairs at 4.30 Å", "energy_meV_per_magnetic_atom": -30}, {"order": "spins opposed in all of the Fe1–Fe2 pairs at 2.88 Å, all of the Fe1–Fe1 pairs at 3.04 Å and all of the Fe2–Fe2 pairs at 4.30 Å (1.4 to 2.1 μB on Fe)", "energy_meV_per_magnetic_atom": -5.4}, {"order": "parallel spins", "energy_meV_per_magnetic_atom": 0}]}, "ground_state": {"method": "r²SCAN", "program": "dft", "energy_above_hull_meV_per_atom": 40}, "notes_on_the_results": {"notes": ["By their coarse meshes of k-points, the list's energies can be several meV off.", "The crystal's relaxation began in space group Pmmm with 8 atoms in the primitive cell, and didn't keep that symmetry.", "Spins are parallel out to 2.66 Å, and opposed in all of the Fe1–Fe1 pairs at 3.04 Å and in all of the Fe2–Fe2 pairs at 3.04 Å. The spins form alternating (1 1 −2) layers, 2.1 Å apart.", "This is the lowest state found from 30 collinear starts. The list's distances and energies, per Fe, are from rougher runs with fewer k-points, on one structure from earlier in the search, far from the final one. With the two compared states relaxed and with the full k-points, this state lies 117 meV per Fe below parallel spins. The list leaves out further states, from −0.2 up.", "A start with parallel spins that is relaxed from this order's structure ends 66 meV per Fe above it. So the larger difference holds a change of structure, and isn't only a coupling of the spins."]}}